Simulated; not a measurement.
{"formula": "K3NaMg2F9", "space_group": "P-3m1", "property": "magnetic ground state among collinear orders", "method": {"name": "r²SCAN", "program": "dft", "known_error": "On oxides and halides that come out as metals without a U in our tests, it told rightly whether a magnet has a net moment or is an antiferromagnet in 25 of 44, and gave moments to 32 of 38 that have no magnetic order. Its competing phases and elements may have used any of our builds. Put on one zero, their energies agreed within 0.13 meV per atom in nine of ten, but about one magnetic run in fifty ended in another state."}, "notes": ["The moments are spins alone, and a site's is that within a sphere whose radius is about 0.4 of its atom's shortest bond.", "A label such as F1 counts that element's sites, in the structure's order.", "r²SCAN can give a metal moments that are too large, or that the real one lacks, and can choose the wrong order."], "caution": "Some of these results are doubtful; see the notes after them.", "structure": {"cell": {"a": 5.735, "c": 7.192}, "sites": [["K", "1a", 0, 0, 0], ["K", "2d", "1/3", "2/3", 0.344], ["Na", "1b", 0, 0, 0.5], ["Mg", "2d", "1/3", "2/3", 0.8479], ["F", "3e", 0.5, 0, 0], ["F", "6i", 0.176, 0.824, 0.6838]], "relaxed_in": "r²SCAN", "starting_structure": "a calculated one from the Alexandria database"}, "values": {"magnetic_order": "ferromagnetic", "kind_of_order_is_decided_in_this_method": false, "net_moment_μB_per_formula_unit": 1.0, "magnetisation_T": 0.057, "site_moments_μB": {"F1": 0.04, "F2": 0.15}, "spin_polarisation_at_fermi_level_percent": -100, "whole_band_gap_of_the_insulating_spin_eV": 8.34, "list_of_orders": [{"order": "parallel spins", "energy_meV_per_magnetic_atom": 0}, {"order": "no moments", "energy_meV_per_magnetic_atom": 11.8}]}, "ground_state": {"method": "r²SCAN", "program": "dft", "energy_above_hull_meV_per_atom": 43}, "notes_on_the_results": {"notes": ["By their coarse meshes of k-points, the list's energies can be several meV off.", "The polarisation is averaged over about 0.1 eV, and is negative since it favours the minority spin.", "The magnetic order is undecided, since a rougher run with opposed spins, which are slight within the atomic spheres, ended near or below parallel spins and wasn't followed up. The values are for the lowest of the other states.", "No state is clearly lower than this one, of those found from eight collinear starts. The list's distances and energies, per magnetic atom, are from rougher runs with fewer k-points, on the structure relaxed from parallel spins. With the two compared states relaxed and with the full k-points, the best other state lies 11.7 meV per magnetic atom higher. One rougher run, whose opposed spins are slight within the atomic spheres, ended 2.2 meV per magnetic atom above parallel spins, and isn't counted among the other states. So parallel spins may lead by less or not at all. The atoms that count as magnetic here are 2/3 of the F.", "The ground state's Fermi level lies about 0.1 eV below a gap of about 8.0 eV, with 1 hole between them for every 15 atoms. It is a half-metal, with its gap in the majority spin. The crystal's carriers and moments are those of holes in its anions' p bands. A functional without exact exchange spreads such holes too far, and so can a hybrid on the same symmetric structure. A real crystal would probably trap them, on single anions or in bonds between two, and not be a magnetic metal."]}}